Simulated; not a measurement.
{"formula": "Ca5Mg", "space_group": "Cmmm", "property": "relaxed structure and formation energy", "method": {"name": "r²SCAN", "program": "dft", "known_error": "On alloys and other crystals with few anions or none in our tests, it missed measured formation enthalpies by 0.05 eV per atom and volumes by 1.5% on average. Its competing phases and elements may have used any of our builds. Put on one zero, their energies agreed within 0.13 meV per atom in nine of ten, but about one magnetic run in fifty ended in another state."}, "notes": ["A learned potential took the relaxation's first steps, and DFT finished it. No distortion of lower symmetry was looked for, except any that an order of spins or orbitals brings, so the crystal may be unstable against one.", "The hull is built from a list of measured and predicted phases of these elements, in the same method. Most of those were relaxed by a learned potential and then loosely by DFT, which in a few left the potential's cell as it was.", "The states at the Fermi level are averaged over about 0.1 eV.", "A label such as Ca1 counts that element's sites, in the structure's order.", "The formation energy is relative to fcc Ca and hcp Mg."], "caution": "Some of these results are doubtful; see the notes after them.", "values": {"formation_energy_eV_per_atom": 0.002, "energy_above_hull_meV_per_atom": 35, "cohesive_energy_eV_per_atom": 2.02, "band_gap_eV": 0.0, "states_at_fermi_level_per_eV_per_atom": 1.07, "unenhanced_sommerfeld_coefficient_mJ_per_K2_per_mol_of_atoms": 2.52, "density_g_per_cm3": 1.6, "volume_Å3_per_atom": 38.83, "magnetic_order": "none", "kind_of_order_is_decided_in_this_method": false, "dimensions_of_bonding": 3, "is_polar": false, "nearest_neighbours_Å": {"Ca–Mg": 3.68, "Ca–Ca": 3.72}, "neighbours": {"Ca1": "8 Ca at 3.72 Å and 4 Mg at 3.82 Å [cuboctahedron]", "Ca2": "10 Ca at 3.72 to 3.96 Å and 2 Mg at 3.76 Å [cuboctahedron]", "Ca3": "2 Mg at 3.68 Å and 10 Ca at 3.72 to 3.97 Å [cuboctahedron]", "Mg": "12 Ca (4 at 3.68, 4 at 3.76 and 4 at 3.82 Å) [cuboctahedron]"}, "lowest_mixture_of_other_formulas": [{"formula": "Ca", "share_of_atoms": 0.75}, {"formula": "CaMg2", "space_group": "P6_3/mmc", "share_of_atoms": 0.25, "formation_energy_eV_per_atom": -0.131, "structure_is_from": "the Materials Project"}], "energy_above_that_mixture_meV_per_atom": 35}, "structure": {"cell": {"a": 5.343, "b": 15.988, "c": 5.455}, "sites": [["Ca", "2a", 0, 0, 0], ["Ca", "4i", 0, 0.3378, 0], ["Ca", "4j", 0, 0.1581, 0.5], ["Mg", "2c", 0.5, 0, 0.5]], "relaxed_in": "r²SCAN", "before_relaxation": {"source": "a calculated one from the Materials Project", "space_group": "Amm2", "cell": {"a": 6.188, "b": 3.946, "c": 19.412}, "sites": [["Ca", "2a", 0, 0, 0], ["Ca", "2a", 0, 0, 0.3282], ["Ca", "2a", 0, 0, 0.6604], ["Ca", "2b", 0.5, 0, 0.2016], ["Ca", "2b", 0.5, 0, 0.8873], ["Mg", "2b", 0.5, 0, 0.5461]]}}, "notes_on_the_results": {"notes": ["The crystal's relaxation moved far from the starting structure.", "The crystal's relaxation began in space group Amm2 with 6 atoms in the primitive cell, and ended within 0.03 Å of the higher symmetry of space group Cmmm.", "Another structure of this formula, one from the Materials Project in space group C2/m, lies 5 meV per atom below the crystal, which counts as a tie, and has nearly the same volume.", "No lower state came from starting with parallel or opposed spins. A rougher run with a net moment of 1 μB held in the primitive cell lay 7.9 meV per atom lower, so a state with moments probably lies lower. In the run that had moments, the largest on an atom was 0.16 μB."]}, "run_times": {"relaxation_and_ground_state": ["The learned potential PET-MAD, first guess at the structure, which DFT may not use (6 atoms): 10 s on 4 vCPUs (AMD EPYC).", "r²SCAN single point, 13 runs: from 22 s (6 atoms, 160 k-points, spin-polarised, light settings) to 3.6 min (6 atoms, 162 k-points, spin-polarised, light settings) on 4 vCPUs (Intel Xeon), summing to 15 min.", "r²SCAN single point, 5 runs (12 atoms, spin-polarised, light settings): from 12 s (96 k-points) to 28 s (80 k-points) on 16 vCPUs (Intel Xeon), summing to 93 s.", "r²SCAN relaxation, 5 runs (6 atoms): from 12 s (200 k-points, 2 steps) to 89 s (360 k-points, spin-polarised, 5 steps) on 16 vCPUs (Intel Xeon), summing to 3.9 min.", "r²SCAN single point with band energies (6 atoms, 200 k-points, bands at 168 k-points): 9 s on 16 vCPUs (Intel Xeon).", "Together these used 2.5 vCPU-hours."]}}